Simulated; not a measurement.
{"formula": "Ca3Rh2Si2", "space_group": "Pbcm", "property": "relaxed structure and formation energy", "method": {"name": "r²SCAN", "program": "dft", "known_error": "On alloys and other crystals with few anions or none in our tests, it missed measured formation enthalpies by 0.05 eV per atom and volumes by 1.5% on average. Its competing phases and elements may have used any of our builds. Put on one zero, their energies agreed within 0.13 meV per atom in nine of ten, but about one magnetic run in fifty ended in another state."}, "notes": ["A learned potential took the relaxation's first steps, and DFT finished it. No distortion of lower symmetry was looked for, except any that an order of spins or orbitals brings, so the crystal may be unstable against one.", "The hull is built from a list of measured and predicted phases of these elements, in the same method. Most of those were relaxed by a learned potential and then loosely by DFT, which in a few left the potential's cell as it was.", "In our tests the cohesive energies of 22 transition metals missed by 0.4 eV per atom on average, and a compound carries its elements' errors in proportion.", "The states at the Fermi level are averaged over about 0.1 eV.", "A label such as Ca1 counts that element's sites, in the structure's order.", "The formation energy is relative to fcc Ca, fcc Rh and diamond Si.", "Our list of phases has no other structure of this formula, so none was compared."], "values": {"formation_energy_eV_per_atom": -0.805, "energy_above_hull_meV_per_atom": 0, "cohesive_energy_eV_per_atom": 4.59, "band_gap_eV": 0.0, "states_at_fermi_level_per_eV_per_atom": 0.35, "unenhanced_sommerfeld_coefficient_mJ_per_K2_per_mol_of_atoms": 0.83, "density_g_per_cm3": 4.33, "volume_Å3_per_atom": 20.93, "magnetic_order": "none", "dimensions_of_bonding": 3, "is_polar": false, "nearest_neighbours_Å": {"Rh–Si": 2.43, "Ca–Si": 2.92, "Ca–Rh": 2.93}, "neighbours": {"Ca1": "5 Si at 2.92 to 3.35 Å, 4 Rh (2 at 3.07 and 2 at 3.11 Å) and 6 Ca (2 at 3.51, 2 at 3.71 and 2 at 3.73 Å)", "Ca2": "4 Rh at 2.93 to 3.10 Å, 5 Si at 3.00 to 3.59 Å and 5 Ca at 3.43 to 3.73 Å", "Rh": "3 Si (1 at 2.43 and 2 at 2.46 Å), 1 Rh at 2.88 Å and 6 Ca at 2.93 to 3.11 Å", "Si1": "4 Rh (2 at 2.43 and 2 at 2.46 Å) and 8 Ca at 3.12 to 3.59 Å", "Si2": "2 Rh at 2.46 Å (120° apart) and 7 Ca at 2.92 to 3.25 Å"}, "shortest_distances_of_other_pairs_Å": {"Si–Si": 3.94}, "lowest_mixture_of_other_formulas": [{"formula": "Ca4Rh4Si3", "space_group": "C2/c", "share_of_atoms": 0.786, "formation_energy_eV_per_atom": -0.848, "structure_is_by_analogy": true}, {"formula": "Ca2Si", "space_group": "Pnma", "share_of_atoms": 0.214, "formation_energy_eV_per_atom": -0.544, "structure_is_from": "the Materials Project"}], "energy_above_that_mixture_meV_per_atom": -22}, "structure": {"cell": {"a": 5.766, "b": 7.632, "c": 13.317}, "sites": [["Ca", "4d", 0.1362, 0.2274, 0.25], ["Ca", "8e", 0.3665, 0.6097, 0.6004], ["Rh", "8e", 0.1359, 0.5243, 0.0898], ["Si", "4c", 0.0859, 0.25, 0], ["Si", "4d", 0.3353, 0.5785, 0.25]], "relaxed_in": "r²SCAN", "before_relaxation": {"source": "a calculated one from the Alexandria database", "space_group": "Pbcm", "cell": {"a": 5.784, "b": 7.653, "c": 13.406}, "sites": [["Ca", "4d", 0.1357, 0.2286, 0.25], ["Ca", "8e", 0.3667, 0.6098, 0.601], ["Rh", "8e", 0.1353, 0.5247, 0.0903], ["Si", "4c", 0.0884, 0.25, 0], ["Si", "4d", 0.3378, 0.58, 0.25]]}}, "notes_on_the_results": {"notes": ["The relaxed crystal is itself among the listed phases, one from Alexandria.", "No lower state came from starting with parallel or opposed spins."]}, "run_times": {"relaxation_and_ground_state": ["The learned potential PET-MAD, first guess at the structure, which DFT may not use (28 atoms): 10 s on 4 vCPUs (AMD EPYC).", "r²SCAN single point (28 atoms, 16 k-points, spin-polarised): 92 s on 4 vCPUs (Intel Xeon).", "r²SCAN single point, 11 runs: from 10 s (28 atoms, 60 k-points, light settings) to 44 s (56 atoms, 32 k-points, spin-polarised, light settings) on 16 vCPUs (Intel Xeon), summing to 4.8 min.", "r²SCAN relaxation (28 atoms, 105 k-points, 5 steps): 45 s on 16 vCPUs (Intel Xeon).", "r²SCAN single point with band energies (28 atoms, 105 k-points, bands at 102 k-points): 37 s on 16 vCPUs (Intel Xeon).", "Together these used 1.7 vCPU-hours."]}}